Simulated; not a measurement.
{"formula": "CaCo2(P2O7)2", "space_group": "P1", "property": "magnetic ground state among collinear orders", "method": {"name": "r²SCAN+U (U = 2.3 eV on Co)", "program": "dft", "known_error": "On oxides and halides with a U in our tests, it told rightly whether a magnet has a net moment or is an antiferromagnet in 158 of 184, missed measured ordered moments by 0.3 μB on average, and gave an order to 10 of 11 that really have none. Its competing phases and elements may have used one too. Put on one zero, their energies agreed within 0.13 meV per atom in nine of ten, but about one magnetic run in fifty ended in another state."}, "notes": ["The moments are spins alone, and a site's is that within a sphere whose radius is about 0.4 of its atom's shortest bond.", "A label such as Co1 counts that element's sites, in the structure's order.", "In our tests on oxides, the gap in r²SCAN with a U missed measured ones by 0.5 eV on average, and was about as often too wide as too narrow."], "caution": "Some of these results are doubtful; see the notes after them.", "values": {"magnetic_order": "antiferromagnetic", "kind_of_order_is_decided_in_this_method": true, "net_moment_μB_per_formula_unit": 0.0, "site_moments_μB": {"Co1": [3.03, -3.03], "Co2": [3.07, -3.07], "O2": [0.1, -0.1], "O3": [0.11, -0.11], "O4": [0.06, -0.06], "O5": [0.07, -0.07], "O6": [0.07, -0.07], "O7": [0.09, -0.09], "O8": [0.1, -0.1], "O9": [0.13, -0.13], "O12": [0.05, -0.05], "O13": [0.14, -0.14]}, "list_of_orders": [{"order": "the ground state's order (spins opposed in none of the Co1–Co2 pairs at 3.29 Å, none at 5.00 Å, all at 5.27 Å and all of the Co1–Co1 pairs at 6.34 Å)", "energy_meV_per_magnetic_atom": -21}, {"order": "spins opposed in none of the Co1–Co2 pairs at 3.29 Å, all at 5.00 Å, all at 5.27 Å and all of the Co1–Co1 pairs at 6.34 Å", "energy_meV_per_magnetic_atom": -20}, {"order": "spins opposed in all of the Co1–Co2 pairs at 3.29 Å, none at 5.00 Å, none at 5.27 Å and all of the Co1–Co1 pairs at 6.34 Å", "energy_meV_per_magnetic_atom": -19.4}, {"order": "parallel spins", "energy_meV_per_magnetic_atom": 0}]}, "structure": {"cell": {"a": 6.343, "b": 6.25, "c": 6.965, "alpha": 65.37, "beta": 86.14, "gamma": 81.7}, "sites": [["Ca", "1a", 0.0619, -0.0719, 0.0887], ["Co", "1a", 0.217, 0.2032, 0.3992], ["Co", "1a", 0.516, 0.3559, 0.9697], ["P", "1a", 0.0019, 0.486, 0.9307], ["P", "1a", 0.2705, 0.6196, 0.5316], ["P", "1a", 0.4827, 0.9333, 0.824], ["P", "1a", 0.7379, 0.0659, 0.4154], ["O", "1a", 0.0748, 0.5933, 0.6907], ["O", "1a", 0.1985, 0.3164, 0.058], ["O", "1a", 0.2155, 0.52, 0.3764], ["O", "1a", 0.2652, 0.8855, 0.3949], ["O", "1a", 0.2708, 0.0621, 0.7134], ["O", "1a", 0.4702, 0.4988, 0.6566], ["O", "1a", 0.4617, 0.6731, 0.9603], ["O", "1a", 0.5372, 0.2279, 0.297], ["O", "1a", 0.5398, 0.0475, 0.9656], ["O", "1a", 0.662, 0.943, 0.6563], ["O", "1a", 0.8134, 0.8773, 0.341], ["O", "1a", 0.8373, 0.3243, 0.9463], ["O", "1a", 0.9136, 0.2076, 0.4192], ["O", "1a", 0.9303, 0.6832, -0.0064]], "relaxed_in": "r²SCAN+U (U = 2.3 eV on Co)", "starting_structure": "a calculated one from the Materials Project"}, "ground_state": {"method": "r²SCAN+U", "program": "dft", "energy_above_hull_meV_per_atom": 49}, "notes_on_the_results": {"notes": ["By their coarse meshes of k-points, the list's energies can be several meV off.", "The crystal's relaxation moved far from the starting structure.", "Spins are parallel out to 5.00 Å, and opposed in all of the Co1–Co2 pairs at 5.27 Å and in all at 5.29 Å. The spins form alternating (1 −1 0) layers, 3.9 Å apart.", "This is the lowest state found from 19 collinear starts. The list's distances and energies, per Co, are from rougher runs with fewer k-points, on the structure relaxed from parallel spins. With the full k-points, and relaxed only where that promised a gain, this state lies 21 meV per Co below parallel spins. Relaxing this order promised next to no gain, so its structure is the one to which the parallel start relaxed. The list leaves out further states, from −18.6 up.", "The electrons with a U may settle in several states, and this is the lowest that a search found in this cell.", "In r²SCAN+U, a start with all its Co switched from high to low spin relaxes to about 268 meV per switched Co above the ground state. A start with 1 of a cell's 2 Co atoms switched from high to low spin relaxes to about 268 meV per switched Co above the ground state, with its net moment held. Any remaining spins were started parallel, so each figure includes whatever that costs against their best order. The balance between spin states depends strongly on the U, so the real crystal may be in another."]}}